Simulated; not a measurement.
{"formula": "K2HgSnI6", "space_group": "R3", "property": "relaxed structure and formation energy", "method": {"name": "r²SCAN+rVV10", "program": "our DFT code"}, "notes": ["The values with spin–orbit coupling rest on a further run, with no atom moved. All the others leave it out. In our tests on six compounds, our DFT code and VASP differed by 0.01 eV per atom on average in the coupling's effect on the formation energy.", "The hull is built from a list of measured and predicted phases of these elements, in the same method. Most of those were relaxed by a learned potential and then loosely by DFT, which in a few left the potential's cell as it was.", "A label such as K1 counts that element's sites, in the structure's order.", "Our list of phases has no other structure of this formula, so none was compared.", "The gap of a halide in r²SCAN+rVV10 is typically 25 to 35% too narrow, by our tests."], "caution": "Some of these results are doubtful; see the notes after them.", "values": {"formation_energy_eV_per_atom": -0.886, "energy_above_hull_meV_per_atom": 53, "cohesive_energy_eV_per_atom": 2.36, "band_gap_eV": 1.66, "gap_is_direct": false, "least_direct_gap_eV": 1.72, "density_g_per_cm3": 4.32, "volume_Å3_per_atom": 44.54, "magnetic_order": "none", "formation_energy_with_spin_orbit_eV_per_atom": -0.874, "band_gap_with_spin_orbit_eV": 1.6, "least_direct_gap_with_spin_orbit_eV": 1.64, "dimensions_of_bonding": 3, "is_polar": true, "nearest_neighbours_Å": {"Hg–I": 2.74, "Sn–I": 2.95, "K–I": 3.44}, "neighbours": {"K1": "6 I (3 at 3.44 and 3 at 3.61 Å)", "K2": "6 I (3 at 3.50 and 3 at 3.52 Å) [KI₆ octahedron, angles 78 to 102°]", "Hg": "3 I at 2.74 Å [HgI₃ trigonal plane]", "Sn": "6 I (3 at 2.95 and 3 at 3.52 Å)", "I1": "1 Hg at 2.74 Å, 1 Sn at 3.52 Å and 2 K at 3.52 and 3.61 Å", "I2": "1 Sn at 2.95 Å and 2 K at 3.44 and 3.50 Å"}, "lowest_mixture_of_other_formulas": [{"formula": "KSnI3", "space_group": "Pnma", "share_of_atoms": 0.5, "formation_energy_eV_per_atom": -0.997, "structure_is_from": "the Materials Project"}, {"formula": "K3Hg2I7", "space_group": "Pmc2_1", "share_of_atoms": 0.4, "formation_energy_eV_per_atom": -1.018, "structure_is_by_analogy": true}, {"formula": "HgI2", "space_group": "Cmc2_1", "share_of_atoms": 0.1, "formation_energy_eV_per_atom": -0.332, "structure_is_from": "the Materials Project"}], "energy_above_that_mixture_meV_per_atom": 53}, "structure": {"cell": {"a": 8.357, "c": 22.091}, "sites": [["K", "3a", 0, 0, 0], ["K", "3a", 0, 0, 0.4794], ["Hg", "3a", 0, 0, 0.231], ["Sn", "3a", 0, 0, 0.7712], ["I", "9b", 0.016, 0.3864, 0.5494], ["I", "9b", 0.0654, 0.7328, 0.3711]], "relaxed_in": "r²SCAN+rVV10", "before_relaxation": {"source": "a calculated one from the Alexandria database", "space_group": "R3", "cell": {"a": 8.452, "c": 24.482}, "sites": [["K", "3a", 0, 0, 0], ["K", "3a", 0, 0, 0.4813], ["Hg", "3a", 0, 0, 0.2276], ["Sn", "3a", 0, 0, 0.7833], ["I", "9b", 0.0132, 0.3764, 0.5576], ["I", "9b", 0.0568, 0.7132, 0.3882]]}}, "notes_on_the_results": {"notes": ["DFT reaches this structure both by itself and after a learned potential has taken the relaxation's first steps. No distortion of lower symmetry was looked for, except any that an order of spins or orbitals brings, so the crystal may be unstable against one.", "The crystal's relaxation moved far from the starting structure.", "Through its 3 I, Hg shares corners with 3 Sn. Through its 6 I, Sn shares corners with 3 Hg. That count leaves out K.", "The formation energy is relative to bcc K, solid Hg, grey Sn and solid I₂.", "No moments survive from a start with parallel spins.", "The band gap is indirect, from a point near k = (0, 0.38, 1.35) to the zone-boundary point k = (0, 0, 1.5). The least direct gap lies at the zone-boundary point k = (0, 0, 1.5). Here k is in the reciprocal axes of the conventional cell."], "on_the_method": {"known_error": "On compounds with a large volume per atom in our tests, it missed measured formation enthalpies by 0.06 eV per atom and volumes by 1.7% on average. Its competing phases and elements may have used any of our builds. Put on one zero, their energies agreed within 0.13 meV per atom in nine of ten, but about one magnetic run in fifty ended in another state."}}, "run_times": {"relaxation_and_ground_state": ["The learned potential PET-MAD, first guess at the structure, which DFT may not use (10 atoms): 11 s on 4 vCPUs (Intel Xeon).", "Our DFT code, r²SCAN+rVV10 single point, 3 runs (10 atoms): from 12 s (16 k-points) to 31 s (25 k-points, spin-polarised) on 4 vCPUs (Intel Xeon), summing to 71 s.", "Our DFT code, r²SCAN+rVV10 relaxation, 3 runs (10 atoms): from 7 s (25 k-points, 2 steps) to 20 s (98 k-points, 2 steps) on 16 vCPUs, summing to 36 s.", "Our DFT code, r²SCAN+rVV10 relaxation, 2 runs (10 atoms, 16 k-points): 16 s (2 steps) and 34 s (7 steps) on 4 vCPUs (Intel Xeon).", "Our DFT code, r²SCAN+rVV10 single point with band energies, 2 runs (10 atoms, 25 k-points): 13 s (bands at 44 k-points) and 18 s (bands at 41 k-points) on 16 vCPUs (Intel Xeon).", "Our DFT code, r²SCAN+rVV10 single point with band energies (10 atoms, 25 k-points, bands at 7 k-points): 19 s on 4 vCPUs (Intel Xeon).", "Our DFT code, r²SCAN+rVV10+SOC single point with band energies (10 atoms, 16 k-points, bands at 10 k-points): 8 s on 16 vCPUs (AMD EPYC).", "Together these used 30 vCPU-minutes."]}}